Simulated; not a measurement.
{"formula": "TiNiPd6", "space_group": "P4/mmm", "property": "altermagnetism and spin splitting", "method": {"name": "r²SCAN", "program": "dft", "known_error": "Its classing of a given order agreed with a second analysis for all 137 antiferromagnets in our tests, so it is as sure as the calculated order and structure."}, "notes": ["The remaining notes are on the crystal's structure and ground state.", "A non-collinear magnetic order, of which none was calculated, may be lower.", "r²SCAN can give a metal moments that are too large, or that the real one lacks, and can choose the wrong order."], "structure": {"cell": {"a": 5.478, "c": 3.858}, "sites": [["Ti", "1a", 0, 0, 0], ["Ni", "1c", 0.5, 0.5, 0], ["Pd", "2f", 0, 0.5, 0], ["Pd", "4k", 0.2497, 0.2497, 0.5]], "relaxed_in": "r²SCAN", "starting_structure": "a calculated one from the Alexandria database"}, "values": {"is_altermagnet": false, "largest_spin_moment_within_a_sphere_μB": 1.25}, "ground_state": {"method": "r²SCAN", "program": "dft", "energy_above_hull_meV_per_atom": 42, "magnetic_order": "antiferromagnetic"}, "notes_on_the_results": {"notes": ["In the calculated order, spins are parallel out to 3.86 Å, and opposed in all of the Ni–Ni pairs at 5.48 Å and in all at 6.70 Å. The real crystal's pattern can be another.", "It isn't an altermagnet, since a translation takes one spin's atoms to the other's, which makes the two spins' bands the same at every k-point. None of the orders that were searched is one."]}}